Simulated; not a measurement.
{"formula": "SrPd3Ga5", "space_group": "Cmcm", "property": "Bader charges", "method": {"name": "r²SCAN, with Bader's analysis of the density", "program": "our DFT code", "known_error": "In our tests on over 100 crystals, our DFT code's and VASP's mean charges of an element differed by 0.01 e in the median, and by about 0.3 e at most, in perchlorates, where our DFT code's match a calculation with all the electrons."}, "notes": ["Sites are numbered by element in the order of the structure's list, and are given only where an element's atoms differ by 0.05 e or more.", "A Bader charge is not an oxidation state: in a salt it's usually smaller, and in an alloy it also counts how the atoms share the space.", "Our own script averages the atoms' charges, and gives any maximum of the density on a bond between two like atoms of a non-metal or metalloid to those atoms.", "Electrons between the atoms, as in an electride, count as an atom's unless the density has a maximum there."], "structure": {"cell": {"a": 4.138, "b": 12.847, "c": 12.78}, "sites": [["Sr", "4c", 0, 0.1582, 0.25], ["Pd", "4c", 0, 0.8657, 0.25], ["Pd", "8f", 0, 0.3944, 0.5427], ["Ga", "4a", 0, 0, 0], ["Ga", "8f", 0, 0.2025, 0.56], ["Ga", "8f", 0, 0.4379, 0.1522]], "relaxed_in": "r²SCAN", "starting_structure": "a calculated one from the Alexandria database"}, "values": {"mean_charges_e": {"Sr": 1.46, "Pd": -0.95, "Ga": 0.28}, "charges_of_unlike_sites_e": {"Ga1": 0.39, "Ga2": 0.25, "Ga3": 0.25}, "mean_basin_volumes_Å3": {"Sr": 20.3, "Pd": 22.6, "Ga": 16.4}}, "ground_state": {"method": "r²SCAN", "program": "our DFT code", "energy_above_hull_meV_per_atom": 78, "magnetic_order": "none"}, "run_times": {"this_property": ["Our DFT code, r²SCAN single point with Bader charges (18 atoms, 288 k-points): 50 s on 16 vCPUs (Intel Xeon)."]}}